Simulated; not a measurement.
{"defect": "Se in place of Si", "place": "2.0 Å into the Si from interface 1, the (001) interface of Si₀.₇₅Ge₀.₂₅ under Si", "stack": "Si₀.₇₅Ge₀.₂₅ on Si(001)", "series": ["an impurity on one Si site of Si (at atom Si140) in a stack of Si₀.₇₅Ge₀.₂₅ on Si(001), by its element"], "model": "The clean cell has 240 atoms and is 12.2 × 12.2 Å in the plane. It repeats 17 Å of Si₀.₇₅Ge₀.₂₅ and 16 Å of Si, with no vacuum. The cell is a coherent (001) superlattice of 17 Å of Si₀.₇₅Ge₀.₂₅ and 16 Å of Si, with Si's r²SCAN lattice constant in the plane (a = 5.444 Å). The Si₀.₇₅Ge₀.₂₅ is compressed by 0.9%. The alloy is quasi-random, with nearly its mean composition in each plane, and its band edges are those of a small cell that was chosen to match larger random ones'. It was built from the ideal lattices, and r²SCAN relaxed its atoms and, with the alloy ordered, its period.", "method": "Plane-wave PAW DFT in our DFT code, with waves that fade out about a cutoff of 510 eV and end at 561, the one k-point (¼, ¼, ¼) and 0.01 eV of Gaussian smearing. The meta-GGA r²SCAN and the screened hybrid HSE06 each relaxed all the atoms, at a fixed lattice. The learned potential PET-MAD, which knows no charge, relaxed 46 starts near this site and proposed 10 forms. Rough neutral single points, and then the relaxed states' orbitals, suggested which charges could be stable with the Fermi level between about -0.3 and 1.1 eV on HSE06's scale below. No charge past ±4 was tried, nor past ±2 in a cell that differs from the clean one only by an O atom or an added H. r²SCAN relaxed the likeliest forms, and some that were built by rule, with the charge +2, +1 or 0. In each charge that it held, it also relaxed any new form among the lowest two that another learned potential found from those forms and 32 or more distortions. That search had two rounds, whose starts and forms are counted together, repeats included. The second had more and other distortions, and handed up to twice as many forms to r²SCAN. HSE06 relaxed the lowest of them and further starts, with the charge +2, +1 or 0. Each charge's lowest state was then solved again, in every functional, with a free spin and a search for lower electronic states. A charge counts only if it stays at the defect. Its periodic images are removed by this study's own solution of Komsa and Pasquarello's model, with a Gaussian charge and a fitted dipole between layers of calculated permittivity, lined up at the far atoms. As a check, HSE06 relaxed each state again in a cell of twice the area, without that search. A layer's band edges are calculated apart, in the same functional on a k-mesh, and lined up by the potential at its inner atoms. They are the bulk material's, and lack a thin layer's confinement, though a monolayer's are those of the lone sheet. A crystal's have r²SCAN's shift from spin–orbit coupling, which nothing else has, and a glass's lie in the tails of its bands. No energy has vibrations or temperature.", "known_errors": "Against 10 measured levels of dangling bonds at Si and SiC under SiO₂, HSE06 was 0.58 eV off on average (28% of the gap). That failed our check, as it did no better between like cases than predicting no change. On Si its +1/0 levels were on average 0.31 eV too low (28%), and its 0/−1 levels 0.13 eV too high (12%). On SiC those of a C adatom over a second-layer C, which may not be the measured centre, were 2.01 eV too high (62%). Against 46 measured levels of main-group defects in bulk crystals, placed in the middle of such stacks' channels, HSE06 gave a value for 43, and was 0.13 eV off on average (7% of the gap). That missed our marks, but beat predicting no change between like cases. Against 24 measured levels of transition metals placed likewise, HSE06 was 0.18 eV off on average (13% of the gap). That passed our check. Against 7 measured valence offsets of heterojunctions, HSE06 was 0.12 eV off on average (23% of their size). That missed our marks, but beat predicting no change between like cases. HSE06's isotropic hyperfine couplings were a median of 22% from 9 measured ones. That missed our marks, but beat predicting no change between like cases. This stack's HSE06 barrier for holes from Si₀.₇₅Ge₀.₂₅ into Si, as a mean over its interfaces, is 0.04 eV (21%) over the median of 4 laboratories' measurements. A 4×4 k-mesh moved r²SCAN's formation energies of seven defects by up to 0.03 eV (about 1%) in a stack on Si that is 12 Å wide, and a Si vacancy's by 0.18 eV (about 5%) in one of 11 Å. The search for forms had one round unless the method says two, and it can miss a lower one, above all in a glass. After one round, a harder search put some charge over 0.1 eV lower in r²SCAN in 18 of 70 random defects, by 0.55 eV on average (19% of those formation energies) and up to 1.3. After two, a third round did so in 8 of 50 others, by 0.47 eV on average (23% of those formation energies) and up to 1.0. A state with fewer than two unpaired electrons had our DFT code's light search for lower electronic states, and its standard one lowered none of 180 such states. In 139 defects, VASP's r²SCAN levels on the same structures differed by 0.02 eV on average (0.8% of the first layer's HSE06 gap).", "conventions": "Edges, levels and orbitals count from each functional's own valence edge of Si₀.₇₅Ge₀.₂₅, where that layer comes nearest to the defect. A formation energy has the Fermi level there, and exchanges atoms with trigonal Se and Si. A solid element has its r²SCAN structure, a dense k-mesh, and no spin unless it's Cr, Mn, Fe, Co or Ni. Atoms keep their numbers in the clean stack. The near atoms' places count from the defect's centre, with z across the layers. Each is at its periodic image nearest that, so a bond may cross the cell's edge. An IAO charge is an atom's charge in our DFT code's intrinsic atomic orbitals. A distortion includes any shift of whole layers against each other, which so small a cell can exaggerate.", "the_site_in_the_clean_stack_in_HSE06": {"atoms": [{"atom": "Si140", "bonds_angstrom": ["Si 2.354", "Si 2.355", "Si 2.359", "Si 2.362"], "bond_angles_degrees": [108.4, 109.5, 109.5, 109.5, 109.8, 110.1], "iao_charge": 0.0}]}, "band_edges_eV": {"HSE06": {"Si₀.₇₅Ge₀.₂₅": {"valence": 0.0, "conduction": 0.91}, "Si": {"valence": -0.26, "conduction": 0.86}}, "HISS": {"Si₀.₇₅Ge₀.₂₅": {"valence": 0.0, "conduction": 1.17}, "Si": {"valence": -0.28, "conduction": 1.12}}, "TASK": {"Si₀.₇₅Ge₀.₂₅": {"valence": 0.0, "conduction": 0.83}, "Si": {"valence": -0.25, "conduction": 0.75}}, "r²SCAN": {"Si₀.₇₅Ge₀.₂₅": {"valence": 0.0, "conduction": 0.57}, "Si": {"valence": -0.24, "conduction": 0.52}}, "G₀W₀ from HSE06, in the bulk crystal, on HSE06's scale, with no like correction to the defect's levels": {"known_error": "G₀W₀'s edges aren't shown to be better than the hybrids'. It has no vertex terms or vibrations, its gap of Si is 1.41 eV, or 26% over the 1.12 measured at room temperature, and a start from r²SCAN made seven crystals' gaps 6 to 15% narrower.", "Si₀.₇₅Ge₀.₂₅": {"valence": -0.55, "conduction": 0.62}, "Si": {"valence": -0.81, "conduction": 0.6}}}, "lowest held charges as the Fermi level rises through the gap of Si₀.₇₅Ge₀.₂₅": {"HSE06": ["+2", "+1", "0"], "HISS": ["+2", "+1", "0"], "TASK": ["+2", "+1", "0"], "r²SCAN": ["+1", "0"]}, "charge_transition_levels": [{"charges": "+2/+1", "eV": {"HSE06": 0.28, "HISS": 0.5, "TASK": 0.12, "r²SCAN": 0.0}, "against Si₀.₇₅Ge₀.₂₅": {"in the gap": ["HSE06", "HISS", "TASK", "r²SCAN"]}, "in_HSE06": {"both_charges_can_be_the_lowest": true, "mass_weighted_distortion_angstrom_root_u": 0.6, "from the edges of Si₀.₇₅Ge₀.₂₅, eV": {"over_valence": 0.28, "under_conduction": 0.63}, "from the edges of Si, eV": {"over_valence": 0.54, "under_conduction": 0.59}, "at the fixed atoms of charge +2": {"vertical_level_eV": 0.31, "relaxation_energy_eV": 0.03}, "at the fixed atoms of charge +1": {"vertical_level_eV": 0.25, "relaxation_energy_eV": 0.03}, "eV in a cell of twice the area": 0.28}}, {"charges": "+1/0", "eV": {"HSE06": 0.64, "HISS": 0.91, "TASK": 0.52, "r²SCAN": 0.35}, "against Si₀.₇₅Ge₀.₂₅": {"in the gap": ["HSE06", "HISS", "TASK", "r²SCAN"]}, "in_HSE06": {"both_charges_can_be_the_lowest": true, "mass_weighted_distortion_angstrom_root_u": 0.5, "from the edges of Si₀.₇₅Ge₀.₂₅, eV": {"over_valence": 0.64, "under_conduction": 0.27}, "from the edges of Si, eV": {"over_valence": 0.9, "under_conduction": 0.23}, "at the fixed atoms of charge +1": {"vertical_level_eV": 0.66, "relaxation_energy_eV": 0.02}, "at the fixed atoms of charge 0": {"vertical_level_eV": 0.62, "relaxation_energy_eV": 0.02}, "eV in a cell of twice the area": 0.65}}], "U = E(q+1) + E(q−1) − 2E(q), in eV, by q": {"+1": {"HSE06": 0.36, "HISS": 0.4, "TASK": 0.4, "r²SCAN": 0.35}}, "charge_states": [{"charge": "+2", "formation_energy_eV": {"HSE06": 0.76, "HISS": 0.47, "r²SCAN": 1.19}, "in_HSE06": {"net_spin_moment_mu_B": 0, "atoms": [{"atom": "Se241", "bonds_angstrom": {"Si150": 2.5, "Si130": 2.507, "Si145": 2.511, "Si125": 2.518}, "bond_angles_degrees": [108.8, 109.2, 109.5, 109.5, 109.9, 109.9], "iao_charge": 0.05}], "new_bonds_angstrom": {"Si125–Se241": 2.52, "Si130–Se241": 2.51, "Si145–Se241": 2.51, "Si150–Se241": 2.5}, "largest_move_of_a_host_atom_angstrom": {"within 5 Å": 0.15, "beyond": 0.03}, "localised_orbitals": [{"eV": 0.28, "spin": "both", "filling": 0.0, "share_on_the_near_atoms": 0.58, "largest_shares": {"Si125": 0.1, "Si145": 0.09, "Si130": 0.09, "Si150": 0.08}}], "included_correction_for_periodic_images_eV": 0.21, "near_atoms_angstrom": {"Se241": [0.0, 0.0, 0.0], "Si150": [1.93, 0.64, 1.45], "Si145": [-1.94, -0.65, 1.44], "Si130": [0.67, -1.94, -1.43], "Si125": [-0.66, 1.95, -1.46], "Si133": [3.66, 1.22, -0.04], "Si131": [-1.24, 3.66, 0.04], "Si156": [1.19, 2.46, 2.74], "Si152": [2.43, -1.26, 2.75], "Si116": [1.24, 2.41, -2.77], "Si155": [-2.44, 1.24, 2.74], "Si135": [-3.68, -1.23, -0.04], "Si132": [1.23, -3.68, 0.05], "Si160": [-1.2, -2.47, 2.75], "Ge120": [-1.25, -2.46, -2.75], "Si112": [2.46, -1.21, -2.77], "Si115": [-2.48, 1.22, -2.75]}}, "change of HSE06's formation energy in a cell of twice the area, eV": -0.01}, {"charge": "+1", "formation_energy_eV": {"HSE06": 1.04, "HISS": 0.98, "r²SCAN": 1.19}, "in_HSE06": {"net_spin_moment_mu_B": 1, "atoms": [{"atom": "Se241", "bonds_angstrom": {"Si150": 2.508, "Si130": 2.516, "Si145": 2.533, "Si125": 2.566}, "bond_angles_degrees": [108.2, 109.2, 109.6, 109.6, 109.9, 110.3], "iao_charge": 0.0}], "new_bonds_angstrom": {"Si125–Se241": 2.57, "Si130–Se241": 2.52, "Si145–Se241": 2.53, "Si150–Se241": 2.51}, "largest_move_of_a_host_atom_angstrom": {"within 5 Å": 0.2, "beyond": 0.02}, "hirshfeld_spins": {"Si125": 0.13, "Si145": 0.1, "Si130": 0.09, "Si150": 0.08}, "hyperfine_couplings_MHz": [{"atom": "Se241", "isotope": "Se-77", "isotropic": 1920.9, "principal_values": [1913.5, 1921.4, 1927.7]}, {"atom": "Si125", "isotope": "Si-29", "isotropic": -48.7, "principal_values": [-85.3, -30.4, -30.3]}, {"atom": "Si145", "isotope": "Si-29", "isotropic": -27.9, "principal_values": [-57.1, -13.3, -13.3]}, {"atom": "Si130", "isotope": "Si-29", "isotropic": -28.6, "principal_values": [-53.7, -16.2, -15.8]}], "localised_orbitals": [{"eV": 0.27, "spin": "up", "filling": 1.0, "share_on_the_near_atoms": 0.6, "largest_shares": {"Si125": 0.12, "Si145": 0.09, "Si130": 0.08, "Si150": 0.08}}], "included_correction_for_periodic_images_eV": 0.05, "near_atoms_angstrom": {"Se241": [0.0, 0.0, 0.0], "Si150": [1.94, 0.63, 1.45], "Si130": [0.69, -1.96, -1.43], "Si145": [-1.96, -0.66, 1.46], "Si125": [-0.67, 1.99, -1.48], "Si133": [3.66, 1.21, -0.04], "Si156": [1.2, 2.45, 2.74], "Si131": [-1.24, 3.67, 0.03], "Si135": [-3.68, -1.23, -0.03], "Ge120": [-1.23, -2.45, -2.74], "Si155": [-2.45, 1.23, 2.74], "Si152": [2.43, -1.25, 2.74], "Si116": [1.23, 2.43, -2.77], "Si160": [-1.21, -2.47, 2.75], "Si132": [1.23, -3.69, 0.04], "Si112": [2.46, -1.22, -2.76], "Si115": [-2.48, 1.24, -2.75]}}, "change of HSE06's formation energy in a cell of twice the area, eV": 0.0}, {"charge": "0", "formation_energy_eV": {"HSE06": 1.68, "HISS": 1.88, "r²SCAN": 1.54}, "in_HSE06": {"net_spin_moment_mu_B": 0, "atoms": [{"atom": "Se241", "bonds_angstrom": {"Si150": 2.519, "Si130": 2.532, "Si145": 2.553, "Si125": 2.586}, "bond_angles_degrees": [107.9, 109.2, 109.6, 109.8, 110.0, 110.3], "iao_charge": -0.04}], "new_bonds_angstrom": {"Si125–Se241": 2.59, "Si130–Se241": 2.53, "Si145–Se241": 2.55, "Si150–Se241": 2.52}, "largest_move_of_a_host_atom_angstrom": {"within 5 Å": 0.22, "beyond": 0.02}, "localised_orbitals": [{"eV": 0.62, "spin": "both", "filling": 1.0, "share_on_the_near_atoms": 0.54, "largest_shares": {"Si125": 0.1, "Si145": 0.08, "Si130": 0.07, "Si150": 0.07}}], "included_correction_for_periodic_images_eV": 0.0, "near_atoms_angstrom": {"Se241": [0.0, 0.0, 0.0], "Si150": [1.95, 0.63, 1.46], "Si130": [0.7, -1.97, -1.43], "Si145": [-1.97, -0.67, 1.48], "Si125": [-0.67, 2.0, -1.49], "Si133": [3.66, 1.21, -0.03], "Si156": [1.2, 2.44, 2.73], "Ge120": [-1.22, -2.46, -2.73], "Si135": [-3.67, -1.22, -0.02], "Si131": [-1.23, 3.67, 0.02], "Si152": [2.44, -1.25, 2.74], "Si155": [-2.46, 1.23, 2.74], "Si116": [1.23, 2.43, -2.77], "Si160": [-1.22, -2.47, 2.75], "Si132": [1.23, -3.69, 0.04], "Si112": [2.46, -1.23, -2.76], "Si115": [-2.48, 1.25, -2.75]}}, "change of HSE06's formation energy in a cell of twice the area, eV": 0.01, "higher_forms_without_the_electronic_search": {"r²SCAN": [{"eV_higher": 1.43, "net_spin_moment_mu_B": 0, "new_bonds_angstrom": {"Si125–Se241": 2.42, "Si130–Se241": 2.41, "Si145–Si150": 2.53, "Si150–Se241": 2.32}, "broken_bonds_angstrom": {"Si133–Si150": 3.33}}]}}], "agreement_of_the_functionals": {"formation_energies_of_one_sign": "3 of 3"}, "run_times": ["r²SCAN relaxation in our DFT code (240 atoms): 38 s on 16 vCPUs (AMD EPYC).", "search of the defect's forms with the learned potential PET-MAD, 2 runs (240 atoms): 165 to 290 s each on 16 vCPUs (AMD EPYC).", "r²SCAN single point with a search for lower states in our DFT code (240 atoms): 121 s on 16 vCPUs (AMD EPYC).", "r²SCAN rough single points on the proposed forms in our DFT code, 2 runs (240 atoms): 42 to 143 s each on 16 vCPUs (AMD EPYC 9755).", "r²SCAN relaxation in our DFT code, 13 runs (240 atoms): 10 to 21 s each on one H100.", "relaxations with a learned potential, and not DFT, 6 runs (240 atoms): 4 to 14 s each on one shared H100.", "r²SCAN single point with a search for lower states in our DFT code, 3 runs (240 atoms): 14 to 18 s each on one H100.", "HSE06 relaxation in our DFT code, 2 runs (240 to 480 atoms): 15 to 34 s each on one H200.", "HSE06 single point with a search for lower states in our DFT code (240 atoms): 36 s on one H200.", "HSE06 relaxation in our DFT code, 6 runs (240 to 480 atoms): 15 to 77 s each on one H100.", "HSE06 single point with a search for lower states in our DFT code, 7 runs (240 atoms): 41 to 47 s each on one H100.", "HISS single point with a search for lower states in our DFT code, 3 runs (240 atoms): 61 to 68 s each on one H100.", "HISS single point with a search for lower states in our DFT code (240 atoms): 59 s on one H200.", "TASK single point with a search for lower states in our DFT code, 3 runs (240 atoms): 14 to 25 s each on one H100.", "TASK single point with a search for lower states in our DFT code (240 atoms): 140 s on 16 vCPUs (AMD EPYC)."]}